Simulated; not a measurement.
{"formula": "Cu3SbSe4", "space_group": "I-42m", "property": "stiffness", "units": {"bulk modulus": "GPa", "isotropic shear modulus": "GPa", "isotropic Young's modulus": "GPa", "elastic constant C₁₁": "GPa", "elastic constant C₁₂": "GPa", "elastic constant C₁₃": "GPa", "elastic constant C₃₃": "GPa", "elastic constant C₄₄": "GPa", "elastic constant C₆₆": "GPa"}, "notes": ["The starting structure is a measured one from the Crystallography Open Database, with 8 atoms in the primitive cell.", "A method without structure_from relaxed the crystal itself. Its time sums all of its runs on this crystal, with any search of magnetic orders. A method with structure_from starts from that ground state, whose runs its time leaves out, and so does one with relaxed_again_from, which then relaxes the crystal by its own method. Runs on elements and free atoms, which many crystals share, are mostly left out too. Machines differ, so like runs' times can differ severalfold. K-points are counted before symmetry."], "caution": "Some of these results are doubtful; see the notes after them.", "calculated": {"the local density approximation": [{"method": "LDA", "program": "our DFT code", "structure_from": "LDA", "calculation": "small strains", "values": {"bulk modulus": 76.7, "isotropic shear modulus": 23.2, "isotropic Young's modulus": 63.3, "isotropic Poisson's ratio": 0.362, "elastic constant C₁₁": 97.5, "elastic constant C₁₂": 67.3, "elastic constant C₁₃": 66.6, "elastic constant C₃₃": 94.7, "elastic constant C₄₄": 32.5, "elastic constant C₆₆": 29.3}, "vCPU_hours": 4.0, "longest_run": "Our DFT code, LDA relaxation in a fixed cell for the elastic constants (8 atoms, 12×12×12 k-mesh, 7 steps): 5.1 min on 16 vCPUs (Intel Xeon)"}], "GGAs": [{"method": "AM05", "program": "VASP 6.6.1", "structure_from": "AM05", "calculation": "small strains", "values": {"bulk modulus": 65.9, "isotropic shear modulus": 22.4, "isotropic Young's modulus": 60.4, "isotropic Poisson's ratio": 0.347, "elastic constant C₁₁": 86.1, "elastic constant C₁₂": 56.6, "elastic constant C₁₃": 56.1, "elastic constant C₃₃": 83.6, "elastic constant C₄₄": 30.8, "elastic constant C₆₆": 28.6}}, {"method": "BLYP", "program": "our DFT code", "structure_from": "BLYP", "calculation": "small strains", "values": {"bulk modulus": 47.9, "isotropic shear modulus": 19.1, "isotropic Young's modulus": 50.5, "isotropic Poisson's ratio": 0.324, "elastic constant C₁₁": 65.7, "elastic constant C₁₂": 39.2, "elastic constant C₁₃": 39.1, "elastic constant C₃₃": 64.5, "elastic constant C₄₄": 25.1, "elastic constant C₆₆": 23.5}, "vCPU_hours": 2.4, "longest_run": "Our DFT code, BLYP relaxation in a fixed cell for the elastic constants (8 atoms, 12×12×12 k-mesh, 6 steps): 3.4 min on 16 vCPUs (Intel Xeon)"}, {"method": "PBE", "program": "our DFT code", "structure_from": "PBE", "calculation": "small strains", "values": {"bulk modulus": 58.4, "isotropic shear modulus": 20.4, "isotropic Young's modulus": 54.7, "isotropic Poisson's ratio": 0.344, "elastic constant C₁₁": 76.7, "elastic constant C₁₂": 49.8, "elastic constant C₁₃": 49.4, "elastic constant C₃₃": 74.8, "elastic constant C₄₄": 27.9, "elastic constant C₆₆": 25.8}, "vCPU_hours": 5.9, "longest_run": "Our DFT code, PBE relaxation in a fixed cell for the elastic constants (8 atoms, 12×12×12 k-mesh, 6 steps): 9.1 min on 16 vCPUs (Intel Xeon)"}, {"method": "PBEsol", "program": "our DFT code", "structure_from": "PBEsol", "calculation": "small strains", "values": {"bulk modulus": 69.2, "isotropic shear modulus": 21.6, "isotropic Young's modulus": 58.6, "isotropic Poisson's ratio": 0.359, "elastic constant C₁₁": 88.4, "elastic constant C₁₂": 60.4, "elastic constant C₁₃": 59.8, "elastic constant C₃₃": 86.0, "elastic constant C₄₄": 30.1, "elastic constant C₆₆": 27.3}, "vCPU_hours": 3.4, "longest_run": "Our DFT code, PBEsol relaxation in a fixed cell for the elastic constants (8 atoms, 12×12×12 k-mesh, 6 steps): 5.7 min on 16 vCPUs (Intel Xeon)"}, {"method": "revPBE", "program": "our DFT code", "structure_from": "revPBE", "calculation": "small strains", "values": {"bulk modulus": 52.5, "isotropic shear modulus": 19.8, "isotropic Young's modulus": 52.8, "isotropic Poisson's ratio": 0.333, "elastic constant C₁₁": 70.5, "elastic constant C₁₂": 44.0, "elastic constant C₁₃": 43.8, "elastic constant C₃₃": 68.9, "elastic constant C₄₄": 26.8, "elastic constant C₆₆": 25.1}, "vCPU_hours": 3.6, "longest_run": "Our DFT code, revPBE relaxation in a fixed cell for the elastic constants (8 atoms, 12×12×12 k-mesh, 6 steps): 6.2 min on 16 vCPUs (Intel Xeon)"}, {"method": "RPBE", "program": "our DFT code", "structure_from": "RPBE", "calculation": "small strains", "values": {"bulk modulus": 50.4, "isotropic shear modulus": 19.6, "isotropic Young's modulus": 52.0, "isotropic Poisson's ratio": 0.328, "elastic constant C₁₁": 68.2, "elastic constant C₁₂": 41.9, "elastic constant C₁₃": 41.7, "elastic constant C₃₃": 66.7, "elastic constant C₄₄": 26.3, "elastic constant C₆₆": 24.8}, "vCPU_hours": 5.0, "longest_run": "Our DFT code, RPBE relaxation in a fixed cell for the elastic constants (8 atoms, 12×12×12 k-mesh, 6 steps): 8.4 min on 16 vCPUs (Intel Xeon)"}], "GGAs with dispersion forces": [{"method": "BEEF-vdW", "program": "VASP 6.6.1", "structure_from": "BEEF-vdW", "calculation": "small strains", "values": {"bulk modulus": 52.6, "isotropic shear modulus": 19.0, "isotropic Young's modulus": 51.0, "isotropic Poisson's ratio": 0.338, "elastic constant C₁₁": 69.2, "elastic constant C₁₂": 44.7, "elastic constant C₁₃": 44.4, "elastic constant C₃₃": 68.1, "elastic constant C₄₄": 26.1, "elastic constant C₆₆": 25.0}}, {"method": "optB86b-vdW", "program": "VASP 6.6.1", "structure_from": "optB86b-vdW", "calculation": "small strains", "values": {"bulk modulus": 63.1, "isotropic shear modulus": 19.1, "isotropic Young's modulus": 51.9, "isotropic Poisson's ratio": 0.363, "elastic constant C₁₁": 79.9, "elastic constant C₁₂": 55.3, "elastic constant C₁₃": 54.8, "elastic constant C₃₃": 78.1, "elastic constant C₄₄": 26.6, "elastic constant C₆₆": 24.1}}, {"method": "optB88-vdW", "program": "VASP 6.6.1", "structure_from": "optB88-vdW", "calculation": "small strains", "values": {"bulk modulus": 59.8, "isotropic shear modulus": 18.6, "isotropic Young's modulus": 50.5, "isotropic Poisson's ratio": 0.359, "elastic constant C₁₁": 76.1, "elastic constant C₁₂": 52.2, "elastic constant C₁₃": 51.8, "elastic constant C₃₃": 74.9, "elastic constant C₄₄": 25.7, "elastic constant C₆₆": 23.7}}, {"method": "PBE+D3", "program": "our DFT code", "structure_from": "PBE+D3", "calculation": "small strains", "values": {"bulk modulus": 66.8, "isotropic shear modulus": 20.2, "isotropic Young's modulus": 55.0, "isotropic Poisson's ratio": 0.363, "elastic constant C₁₁": 84.3, "elastic constant C₁₂": 58.8, "elastic constant C₁₃": 58.3, "elastic constant C₃₃": 82.1, "elastic constant C₄₄": 28.7, "elastic constant C₆₆": 26.0}, "vCPU_hours": 5.5, "longest_run": "Our DFT code, PBE+D3 relaxation in a fixed cell for the elastic constants (8 atoms, 12×12×12 k-mesh, 7 steps): 9.6 min on 16 vCPUs (Intel Xeon)"}, {"method": "rev-vdW-DF2", "program": "VASP 6.6.1", "structure_from": "rev-vdW-DF2", "calculation": "small strains", "values": {"bulk modulus": 61.7, "isotropic shear modulus": 19.1, "isotropic Young's modulus": 51.9, "isotropic Poisson's ratio": 0.36, "elastic constant C₁₁": 78.6, "elastic constant C₁₂": 54.0, "elastic constant C₁₃": 53.4, "elastic constant C₃₃": 76.9, "elastic constant C₄₄": 26.6, "elastic constant C₆₆": 24.2}}, {"method": "revPBE+D3", "program": "our DFT code", "structure_from": "revPBE+D3", "calculation": "small strains", "values": {"bulk modulus": 69.7, "isotropic shear modulus": 19.3, "isotropic Young's modulus": 53.0, "isotropic Poisson's ratio": 0.373, "elastic constant C₁₁": 85.9, "elastic constant C₁₂": 62.4, "elastic constant C₁₃": 61.9, "elastic constant C₃₃": 83.7, "elastic constant C₄₄": 28.1, "elastic constant C₆₆": 25.3}, "vCPU_hours": 3.2, "longest_run": "Our DFT code, revPBE+D3 relaxation in a fixed cell for the elastic constants (8 atoms, 12×12×12 k-mesh, 6 steps): 7.0 min on 16 vCPUs (Intel Xeon)"}, {"method": "rVV10", "program": "VASP 6.6.1", "structure_from": "rVV10", "calculation": "small strains", "values": {"bulk modulus": 58.6, "isotropic shear modulus": 18.0, "isotropic Young's modulus": 49.0, "isotropic Poisson's ratio": 0.361, "elastic constant C₁₁": 74.5, "elastic constant C₁₂": 51.2, "elastic constant C₁₃": 50.8, "elastic constant C₃₃": 73.1, "elastic constant C₄₄": 25.0, "elastic constant C₆₆": 22.8}}, {"method": "vdW-DF-cx", "program": "VASP 6.6.1", "structure_from": "vdW-DF-cx", "calculation": "small strains", "values": {"bulk modulus": 66.3, "isotropic shear modulus": 19.3, "isotropic Young's modulus": 52.8, "isotropic Poisson's ratio": 0.367, "elastic constant C₁₁": 83.4, "elastic constant C₁₂": 58.6, "elastic constant C₁₃": 57.8, "elastic constant C₃₃": 81.2, "elastic constant C₄₄": 27.1, "elastic constant C₆₆": 24.4}}, {"method": "vdW-DF2", "program": "VASP 6.6.1", "structure_from": "vdW-DF2", "calculation": "small strains", "values": {"bulk modulus": 46.0, "isotropic shear modulus": 15.6, "isotropic Young's modulus": 42.0, "isotropic Poisson's ratio": 0.348, "elastic constant C₁₁": 60.3, "elastic constant C₁₂": 39.2, "elastic constant C₁₃": 38.9, "elastic constant C₃₃": 59.2, "elastic constant C₄₄": 20.9, "elastic constant C₆₆": 19.2}}, {"method": "vdW-DF3-opt2", "program": "VASP 6.6.1", "structure_from": "vdW-DF3-opt2", "calculation": "small strains", "values": {"bulk modulus": 62.9, "isotropic shear modulus": 19.1, "isotropic Young's modulus": 52.1, "isotropic Poisson's ratio": 0.362, "elastic constant C₁₁": 79.8, "elastic constant C₁₂": 55.2, "elastic constant C₁₃": 54.6, "elastic constant C₃₃": 78.0, "elastic constant C₄₄": 26.7, "elastic constant C₆₆": 24.2}}], "meta-GGAs": [{"method": "LAK", "program": "VASP 6.6.1", "structure_from": "LAK", "calculation": "small strains", "values": {"bulk modulus": 56.3, "isotropic shear modulus": 24.4, "isotropic Young's modulus": 63.9, "isotropic Poisson's ratio": 0.311, "elastic constant C₁₁": 78.7, "elastic constant C₁₂": 45.9, "elastic constant C₁₃": 45.6, "elastic constant C₃₃": 75.8, "elastic constant C₄₄": 32.3, "elastic constant C₆₆": 32.2}}, {"method": "MS2", "program": "VASP 6.6.1", "structure_from": "MS2", "calculation": "small strains", "values": {"bulk modulus": 65.1, "isotropic shear modulus": 21.9, "isotropic Young's modulus": 59.1, "isotropic Poisson's ratio": 0.349, "elastic constant C₁₁": 84.2, "elastic constant C₁₂": 56.1, "elastic constant C₁₃": 55.8, "elastic constant C₃₃": 82.3, "elastic constant C₄₄": 30.5, "elastic constant C₆₆": 28.5}}, {"method": "OFR2", "program": "VASP 6.6.1", "structure_from": "OFR2", "calculation": "small strains", "values": {"bulk modulus": 68.2, "isotropic shear modulus": 21.9, "isotropic Young's modulus": 59.3, "isotropic Poisson's ratio": 0.355, "elastic constant C₁₁": 88.7, "elastic constant C₁₂": 60.3, "elastic constant C₁₃": 58.2, "elastic constant C₃₃": 83.6, "elastic constant C₄₄": 30.2, "elastic constant C₆₆": 28.0}}, {"method": "r²SCAN", "program": "our DFT code", "structure_from": "r²SCAN", "calculation": "small strains", "values": {"bulk modulus": 65.4, "isotropic shear modulus": 23.7, "isotropic Young's modulus": 63.4, "isotropic Poisson's ratio": 0.338, "elastic constant C₁₁": 85.7, "elastic constant C₁₂": 55.6, "elastic constant C₁₃": 55.4, "elastic constant C₃₃": 84.5, "elastic constant C₄₄": 32.8, "elastic constant C₆₆": 31.3}, "vCPU_hours": 5.8, "longest_run": "Our DFT code, r²SCAN relaxation in a fixed cell for the elastic constants (8 atoms, 12×12×12 k-mesh, 6 steps): 8.4 min on 16 vCPUs (Intel Xeon)"}, {"method": "r²SCAN", "program": "VASP 6.6.1", "structure_from": "r²SCAN", "calculation": "small strains", "values": {"bulk modulus": 66.3, "isotropic shear modulus": 23.8, "isotropic Young's modulus": 63.7, "isotropic Poisson's ratio": 0.34, "elastic constant C₁₁": 86.9, "elastic constant C₁₂": 56.8, "elastic constant C₁₃": 55.9, "elastic constant C₃₃": 85.2, "elastic constant C₄₄": 32.8, "elastic constant C₆₆": 31.4}}, {"method": "r²SCAN+D3", "program": "our DFT code", "structure_from": "r²SCAN+D3", "calculation": "small strains", "values": {"bulk modulus": 68.9, "isotropic shear modulus": 23.8, "isotropic Young's modulus": 64.0, "isotropic Poisson's ratio": 0.345, "elastic constant C₁₁": 89.0, "elastic constant C₁₂": 59.2, "elastic constant C₁₃": 58.9, "elastic constant C₃₃": 87.8, "elastic constant C₄₄": 33.3, "elastic constant C₆₆": 31.6}, "vCPU_hours": 9.0, "longest_run": "Our DFT code, r²SCAN+D3 relaxation in a fixed cell for the elastic constants (8 atoms, 12×12×12 k-mesh, 6 steps): 13 min on 16 vCPUs (Intel Xeon)"}, {"method": "r²SCAN+D4", "program": "our DFT code", "structure_from": "r²SCAN+D4", "calculation": "small strains", "values": {"bulk modulus": 67.9, "isotropic shear modulus": 23.8, "isotropic Young's modulus": 63.8, "isotropic Poisson's ratio": 0.343, "elastic constant C₁₁": 88.1, "elastic constant C₁₂": 58.2, "elastic constant C₁₃": 57.9, "elastic constant C₃₃": 86.9, "elastic constant C₄₄": 33.1, "elastic constant C₆₆": 31.5}, "vCPU_hours": 6.0, "longest_run": "Our DFT code, r²SCAN+D4 relaxation in a fixed cell for the elastic constants (8 atoms, 12×12×12 k-mesh, 6 steps): 10 min on 16 vCPUs (Intel Xeon)"}, {"method": "r²SCAN+rVV10", "program": "our DFT code", "structure_from": "r²SCAN+rVV10", "calculation": "small strains", "values": {"bulk modulus": 68.9, "isotropic shear modulus": 23.3, "isotropic Young's modulus": 62.8, "isotropic Poisson's ratio": 0.348, "elastic constant C₁₁": 88.7, "elastic constant C₁₂": 59.4, "elastic constant C₁₃": 59.1, "elastic constant C₃₃": 87.4, "elastic constant C₄₄": 32.6, "elastic constant C₆₆": 30.8}, "vCPU_hours": 7.7, "longest_run": "Our DFT code, r²SCAN+rVV10 relaxation in a fixed cell for the elastic constants (8 atoms, 12×12×12 k-mesh, 6 steps): 12 min on 16 vCPUs (Intel Xeon)"}, {"method": "SCAN", "program": "VASP 6.6.1", "structure_from": "SCAN", "calculation": "small strains", "values": {"bulk modulus": 65.9, "isotropic shear modulus": 23.3, "isotropic Young's modulus": 62.4, "isotropic Poisson's ratio": 0.342, "elastic constant C₁₁": 86.6, "elastic constant C₁₂": 56.0, "elastic constant C₁₃": 55.8, "elastic constant C₃₃": 84.8, "elastic constant C₄₄": 31.9, "elastic constant C₆₆": 29.7}}], "hybrid functionals": [{"method": "B3LYP", "program": "our DFT code", "structure_from": "B3LYP", "calculation": "small strains in a hybrid", "notes": ["Our DFT code strained the relaxed crystal in B3LYP. Its stresses are corrected for a coarse k-mesh by runs of r²SCAN.", "With unscreened exchange a metal's shear constants may be further off."], "caution": "Some of these results are doubtful; see the notes after them.", "values": {"bulk modulus": 50.7, "isotropic shear modulus": 25.7, "isotropic Young's modulus": 66.0, "isotropic Poisson's ratio": 0.283, "elastic constant C₁₁": 71.3, "elastic constant C₁₂": 40.0, "elastic constant C₁₃": 40.3, "elastic constant C₃₃": 72.9, "elastic constant C₄₄": 35.5, "elastic constant C₆₆": 36.0}, "vCPU_hours": 87, "longest_run": "Our DFT code, B3LYP single point for the elastic constants (8 atoms, 147 k-points): 4.1 h on 16 vCPUs (Intel Xeon)", "notes_on_the_results": {"notes": ["With 147 k-points on the coarse mesh in place of 75, the bulk and shear moduli are 50.9 and 25.9 GPa, and single strains' stiffnesses move by up to 2%."]}}, {"method": "HSE06", "program": "our DFT code", "structure_from": "HSE06", "calculation": "small strains in HSE06", "notes": ["Our DFT code strained the relaxed crystal in HSE06. Its stresses are corrected for a coarse k-mesh by runs of r²SCAN."], "caution": "Some of these results are doubtful; see the notes after them.", "values": {"bulk modulus": 59.2, "isotropic shear modulus": 26.4, "isotropic Young's modulus": 68.9, "isotropic Poisson's ratio": 0.306, "elastic constant C₁₁": 79.7, "elastic constant C₁₂": 48.7, "elastic constant C₁₃": 48.5, "elastic constant C₃₃": 81.6, "elastic constant C₄₄": 36.8, "elastic constant C₆₆": 37.6}, "vCPU_hours": 134, "longest_run": "Our DFT code, HSE06 single point for the elastic constants (8 atoms, 147 k-points): 7.2 h on 16 vCPUs (Intel Xeon)", "notes_on_the_results": {"notes": ["With 147 k-points on the coarse mesh in place of 75, the bulk and shear moduli are 59.4 and 26.4 GPa, and single strains' stiffnesses move by up to 1%."]}}, {"method": "HSE06+D3", "program": "our DFT code", "structure_from": "HSE06+D3", "calculation": "small strains in HSE06", "notes": ["Our DFT code strained the relaxed crystal in HSE06+D3. Its stresses are corrected for a coarse k-mesh by runs of r²SCAN+rVV10."], "caution": "Some of these results are doubtful; see the notes after them.", "values": {"bulk modulus": 70.6, "isotropic shear modulus": 26.6, "isotropic Young's modulus": 71.0, "isotropic Poisson's ratio": 0.333, "elastic constant C₁₁": 90.6, "elastic constant C₁₂": 61.0, "elastic constant C₁₃": 59.9, "elastic constant C₃₃": 92.7, "elastic constant C₄₄": 37.9, "elastic constant C₆₆": 39.1}, "vCPU_hours": 27, "longest_run": "Our DFT code, HSE06+D3 single point for the elastic constants (8 atoms, 147 k-points): 24 min on 16 vCPUs (AMD EPYC)", "notes_on_the_results": {"notes": ["With 147 k-points on the coarse mesh in place of 75, the bulk and shear moduli are 70.9 and 26.5 GPa, and single strains' stiffnesses move by up to 2%."]}}, {"method": "HSEsol", "program": "our DFT code", "structure_from": "HSEsol", "calculation": "small strains in a hybrid", "notes": ["Our DFT code strained the relaxed crystal in HSEsol. Its stresses are corrected for a coarse k-mesh by runs of r²SCAN."], "caution": "Some of these results are doubtful; see the notes after them.", "values": {"bulk modulus": 68.3, "isotropic shear modulus": 28.1, "isotropic Young's modulus": 74.1, "isotropic Poisson's ratio": 0.319, "elastic constant C₁₁": 90.2, "elastic constant C₁₂": 57.5, "elastic constant C₁₃": 56.8, "elastic constant C₃₃": 92.0, "elastic constant C₄₄": 39.4, "elastic constant C₆₆": 40.1}, "vCPU_hours": 27, "longest_run": "Our DFT code, HSEsol single point for the elastic constants (8 atoms, 147 k-points): 44 min on 16 vCPUs (Intel Xeon)", "notes_on_the_results": {"notes": ["With 147 k-points on the coarse mesh in place of 75, the bulk and shear moduli are 68.6 and 28.1 GPa, and single strains' stiffnesses move by up to 1%."]}}, {"method": "PBE0", "program": "our DFT code", "structure_from": "PBE0", "calculation": "small strains in a hybrid", "notes": ["Our DFT code strained the relaxed crystal in PBE0. Its stresses aren't corrected for its coarse k-mesh, since r²SCAN may not hold this insulator's state."], "values": {"bulk modulus": 59.9, "isotropic shear modulus": 26.0, "isotropic Young's modulus": 68.2, "isotropic Poisson's ratio": 0.31, "elastic constant C₁₁": 80.5, "elastic constant C₁₂": 49.3, "elastic constant C₁₃": 49.4, "elastic constant C₃₃": 82.3, "elastic constant C₄₄": 36.3, "elastic constant C₆₆": 36.3}, "vCPU_hours": 7.0, "longest_run": "Our DFT code, PBE0 relaxation in a fixed cell for the elastic constants (8 atoms, 75 k-points, 6 steps): 6.9 min on 16 vCPUs (AMD EPYC)"}, {"method": "r²SCAN0", "program": "our DFT code", "structure_from": "r²SCAN0", "calculation": "small strains in a hybrid", "notes": ["Our DFT code strained the relaxed crystal in r²SCAN0. Its stresses are corrected for a coarse k-mesh by runs of r²SCAN.", "With unscreened exchange a metal's shear constants may be further off."], "caution": "Some of these results are doubtful; see the notes after them.", "values": {"bulk modulus": 63.6, "isotropic shear modulus": 28.1, "isotropic Young's modulus": 73.5, "isotropic Poisson's ratio": 0.307, "elastic constant C₁₁": 85.1, "elastic constant C₁₂": 52.5, "elastic constant C₁₃": 52.3, "elastic constant C₃₃": 87.8, "elastic constant C₄₄": 39.4, "elastic constant C₆₆": 40.2}, "vCPU_hours": 21, "longest_run": "Our DFT code, r²SCAN0 relaxation in a fixed cell for the elastic constants (8 atoms, 75 k-points, 7 steps): 15 min on 16 vCPUs (Intel Xeon)", "notes_on_the_results": {"notes": ["With 147 k-points on the coarse mesh in place of 75, the bulk and shear moduli are 63.8 and 28.0 GPa, and single strains' stiffnesses move by up to 2%."]}}, {"method": "r²SCANh", "program": "our DFT code", "structure_from": "r²SCANh", "calculation": "small strains in a hybrid", "notes": ["Our DFT code strained the relaxed crystal in r²SCANh. Its stresses are corrected for a coarse k-mesh by runs of r²SCAN.", "With unscreened exchange a metal's shear constants may be further off."], "caution": "Some of these results are doubtful; see the notes after them.", "values": {"bulk modulus": 65.7, "isotropic shear modulus": 27.0, "isotropic Young's modulus": 71.3, "isotropic Poisson's ratio": 0.319, "elastic constant C₁₁": 87.2, "elastic constant C₁₂": 55.2, "elastic constant C₁₃": 54.7, "elastic constant C₃₃": 87.8, "elastic constant C₄₄": 37.9, "elastic constant C₆₆": 38.1}, "vCPU_hours": 23, "longest_run": "Our DFT code, r²SCANh relaxation in a fixed cell for the elastic constants (8 atoms, 75 k-points, 5 steps): 22 min on 16 vCPUs (AMD EPYC)", "notes_on_the_results": {"notes": ["With 147 k-points on the coarse mesh in place of 75, the bulk and shear moduli are 66.0 and 27.2 GPa, and single strains' stiffnesses move by up to 2%."]}}]}, "notes_on_the_results": {"notes_on_several_methods": [{"methods": ["B3LYP", "HSE06", "HSE06+D3", "HSEsol", "r²SCAN0", "r²SCANh"], "note": "r²SCAN has next to no gap there, so that correction is rough."}]}}